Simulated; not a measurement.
{"formula": "C6H6Br2Cl2CuN4", "space_group": "P2_1/c", "property": "Bader charges", "method": {"name": "r²SCAN+rVV10, with Bader's analysis of the density", "program": "our DFT code", "known_error": "In our tests on over 100 crystals, our DFT code's and VASP's mean charges of an element differed by 0.01 e in the median, and by about 0.3 e at most, in perchlorates, where our DFT code's match a calculation with all the electrons."}, "notes": ["Sites are numbered by element in the order of the structure's list, and are given only where an element's atoms differ by 0.05 e or more.", "A Bader charge is not an oxidation state: in a salt it's usually smaller, and in an alloy it also counts how the atoms share the space.", "Our own script averages the atoms' charges, and gives any maximum of the density on a bond between two like atoms of a non-metal or metalloid to those atoms.", "The remaining notes are on the crystal's structure and ground state.", "Another structure of this formula may hold other molecules, as an isomer does, and then isn't a form of the same compound.", "r²SCAN binds monovalent Cu in halides too weakly against divalent Cu and the metal, by 0.3 to 0.5 eV for each Cu atom in our tests against measurement. So it makes the real CuCl, CuBr and CuI unstable, and halides with less Cu too stable.", "Without a U, the gap in r²SCAN+rVV10 of a compound with moments on an open d shell can be several times too narrow.", "r²SCAN+rVV10 can choose the wrong magnetic order, or give one to a crystal that really has none."], "caution": "The crystal's structure or ground state is in some doubt; see the notes after the results.", "values": {"mean_charges_e": {"Cu": 1.1, "C": 0.31, "N": -0.81, "H": 0.28, "Br": -0.04, "Cl": -0.65}, "charges_of_unlike_sites_e": {"C1": 0.47, "C2": -0.07, "C3": 0.52, "N1": -0.77, "N2": -0.85, "H1": 0.17, "H2": 0.51, "H3": 0.15}, "mean_basin_volumes_Å3": {"Cu": 10.6, "C": 10.2, "N": 11.8, "H": 4.6, "Br": 34.3, "Cl": 29.1}}, "structure": {"cell": {"a": 3.742, "b": 14.991, "c": 9.765, "beta": 93.71}, "sites": [["Cu", "2a", 0, 0, 0], ["C", "4e", 0.0318, 0.1959, 0.7064], ["C", "4e", 0.145, 0.6325, 0.8754], ["C", "4e", 0.1774, 0.5568, 0.7939], ["N", "4e", 0.0279, 0.573, 0.6685], ["N", "4e", 0.096, 0.1571, 0.8292], ["H", "4e", 0.1146, 0.2366, 0.186], ["H", "4e", 0.234, 0.18, 0.9155], ["H", "4e", 0.3006, 0.4935, 0.8186], ["Br", "4e", 0.3076, 0.6439, 0.0596], ["Cl", "4e", 0.4259, 0.0997, 0.1003]], "relaxed_in": "r²SCAN+rVV10", "starting_structure": "a measured one from the Crystallography Open Database"}, "ground_state": {"method": "r²SCAN+rVV10", "program": "our DFT code", "energy_above_hull_meV_per_atom": 289, "magnetic_order": "ferromagnetic", "kind_of_order_is_decided_in_this_method": false}, "notes_on_the_results": {"notes": ["The remaining notes are on the crystal's structure and ground state.", "Its volume ends 5% smaller than in the measured structure from which it began. The calculation leaves out thermal and zero-point expansion.", "Another structure of this formula, in space group C2/c, lies 57 meV per atom below the crystal.", "The magnetic order is undecided, since the lowest states are too close to rank with confidence.", "The gap depends on the order: in r²SCAN+rVV10 and on the same k-points, another state, with opposed spins and no net moment, has a gap that is 0.15 eV wider."]}, "run_times": {"this_property": ["Our DFT code, r²SCAN+rVV10 single point with Bader charges (42 atoms, 80 k-points, spin-polarised): 89 s on 16 vCPUs (AMD EPYC)."]}}